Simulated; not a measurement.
{"formula": "Na4P2S6", "space_group": "C2/m", "property": "relaxed structure and formation energy", "method": {"name": "r²SCAN", "program": "dft", "known_error": "On compounds other than oxides and halides in our tests, it missed measured formation enthalpies by 0.06 eV per atom and volumes by 1.6% on average. Its competing phases and elements may have used one too. Put on one zero, their energies agreed within 0.13 meV per atom in nine of ten, but about one magnetic run in fifty ended in another state."}, "notes": ["A learned potential took the relaxation's first steps, and DFT finished it. No distortion of lower symmetry was looked for, except any that an order of spins or orbitals brings, so the crystal may be unstable against one.", "The hull is built from a list of measured and predicted phases of these elements, in the same method. Most of those were relaxed by a learned potential and then loosely by DFT, which in a few left the potential's cell as it was.", "A label such as Na1 counts that element's sites, in the structure's order.", "The formation energy is relative to bcc Na, black P (measured enthalpies usually start from red P or else from white P, which lies higher) and orthorhombic S₈.", "The gap in r²SCAN is typically 20 to 30% too narrow, by our tests."], "structure": {"cell": {"a": 6.747, "b": 11.214, "c": 7.53, "beta": 107.03}, "sites": [["Na", "4g", 0, 0.1627, 0], ["Na", "4h", 0, 0.3159, 0.5], ["P", "4i", 0.4457, 0, 0.8421], ["S", "4i", 0.2947, 0, 0.2426], ["S", "8j", 0.2232, 0.3488, 0.2314]], "relaxed_in": "r²SCAN", "before_relaxation": {"source": "a calculated one from the Materials Project", "space_group": "C2/m", "cell": {"a": 6.728, "b": 11.175, "c": 7.517, "beta": 106.92}, "sites": [["Na", "4g", 0, 0.1622, 0], ["Na", "4h", 0, 0.3159, 0.5], ["P", "4i", 0.4459, 0, 0.8422], ["S", "4i", 0.2945, 0, 0.2428], ["S", "8j", 0.223, 0.3487, 0.2307]]}}, "values": {"formation_energy_eV_per_atom": -1.012, "energy_above_hull_meV_per_atom": 0, "cohesive_energy_eV_per_atom": 3.41, "band_gap_eV": 3.19, "gap_is_direct": false, "least_direct_gap_eV": 3.48, "density_g_per_cm3": 2.11, "volume_Å3_per_atom": 22.7, "magnetic_order": "none", "dimensions_of_bonding": 3, "is_polar": false, "nearest_neighbours_Å": {"P–S": 2.03, "Na–S": 2.85}, "neighbours": {"Na1": "6 S (2 at 2.85 and 4 at 2.91 Å) [NaS₆ octahedron, angles 85 to 102°]", "Na2": "6 S (2 at 2.88, 2 at 2.89 and 2 at 2.96 Å) [NaS₆ octahedron, angles 72 to 103°]", "P": "3 S at 2.03 Å and 1 P at 2.27 Å", "S1": "1 P at 2.03 Å and 4 Na (2 at 2.89 and 2 at 2.91 Å)", "S2": "1 P at 2.03 Å and 4 Na at 2.85 to 2.96 Å"}, "shortest_distances_of_other_pairs_Å": {"Na–Na": 3.65}, "lowest_mixture_of_other_formulas": [{"formula": "Na3PS4", "space_group": "P-42_1c", "share_of_atoms": 0.8, "formation_energy_eV_per_atom": -1.055, "structure_is_from": "the Materials Project"}, {"formula": "Na2P2S6", "space_group": "P2_1/m", "share_of_atoms": 0.167, "formation_energy_eV_per_atom": -0.697, "structure_is_from": "the Materials Project"}, {"formula": "P", "share_of_atoms": 0.033}], "energy_above_that_mixture_meV_per_atom": -51}, "notes_on_the_results": {"notes": ["Through its 6 S, Na1 shares edges with 7 Na, and corners with 4 Na (Na–S–Na 166 to 167°) and 6 P. Through its 6 S, Na2 shares edges with 7 Na and 2 P, and corners with 4 Na (Na–S–Na 166 to 167°) and 2 P. Through its 3 S, P shares edges with 2 Na, and corners with 8 Na.", "Learned potentials relaxed some other structures of this formula and put them higher, and DFT didn't calculate them, so one may still be lower. The nearest is in space group Cmce, and is estimated to lie about 20 meV per atom higher.", "The relaxed crystal is itself among the listed phases, one from the Materials Project, and the Materials Project or the COD lists a sample in its space group.", "No moments survive from a start with parallel spins.", "The band gap is indirect, from the zone-boundary point k = (0, 1, 0) to the zone-boundary point k = (0, 0, 0.5). The least direct gap lies at a point near k = (0.34, 1, −0.03). Here k is in the reciprocal axes of the conventional cell."]}, "run_times": {"relaxation_and_ground_state": ["r²SCAN single point (12 atoms, 32 k-points, spin-polarised): 9 s on 4 vCPUs (AMD EPYC).", "r²SCAN single point (12 atoms, 180 k-points): 8 s on 16 vCPUs (AMD EPYC).", "r²SCAN relaxation (12 atoms, 32 k-points, 4 steps): 10 s on 4 vCPUs (AMD EPYC).", "r²SCAN single point with band energies (12 atoms, 32 k-points, bands at 84 k-points): 9 s on 16 vCPUs (AMD EPYC).", "r²SCAN single point with band energies, 2 runs (12 atoms, 32 k-points): 7 s (bands at 11 k-points) and 10 s (bands at 32 k-points) on 4 vCPUs (AMD EPYC).", "Together these used 6.9 vCPU-minutes."]}}